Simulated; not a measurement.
{"formula": "LiIn(IO3)4", "space_group": "P-1", "property": "Bader charges", "method": {"name": "r²SCAN+rVV10, with Bader's analysis of the density", "program": "our DFT code", "known_error": "In our tests on over 100 crystals, our DFT code's and VASP's mean charges of an element differed by 0.01 e in the median, and by about 0.3 e at most, in perchlorates, where our DFT code's match a calculation with all the electrons."}, "notes": ["Sites are numbered by element in the order of the structure's list, and are given only where an element's atoms differ by 0.05 e or more.", "A Bader charge is not an oxidation state: in a salt it's usually smaller, and in an alloy it also counts how the atoms share the space.", "Our own script averages the atoms' charges, and gives any maximum of the density on a bond between two like atoms of a non-metal or metalloid to those atoms.", "The values leave out spin–orbit coupling.", "The remaining notes are on the crystal's structure and ground state.", "The gap in r²SCAN+rVV10 is typically 20 to 30% too narrow, by our tests."], "structure": {"cell": {"a": 4.829, "b": 6.463, "c": 8.531, "alpha": 85.91, "beta": 89.75, "gamma": 88.94}, "sites": [["Li", "1a", 0, 0, 0], ["In", "1c", 0, 0.5, 0], ["I", "2i", 0.013, 0.7988, 0.6577], ["I", "2i", 0.4913, 0.7227, 0.2625], ["O", "2i", 0.1436, 0.7661, 0.8626], ["O", "2i", 0.2097, 0.0327, 0.6043], ["O", "2i", 0.2441, 0.6144, 0.5727], ["O", "2i", 0.2536, 0.2665, 0.8962], ["O", "2i", 0.2827, 0.5123, 0.1913], ["O", "2i", 0.2788, 0.9384, 0.1878]], "relaxed_in": "r²SCAN+rVV10", "starting_structure": "a calculated one from the Materials Project"}, "values": {"mean_charges_e": {"Li": 0.92, "In": 2.07, "I": 2.73, "O": -1.16}, "charges_of_unlike_sites_e": {"I1": 2.7, "I2": 2.76, "O1": -1.17, "O2": -1.15, "O3": -1.13, "O4": -1.18, "O5": -1.18, "O6": -1.14}, "mean_basin_volumes_Å3": {"Li": 3.2, "In": 11.5, "I": 16.2, "O": 15.5}}, "ground_state": {"method": "r²SCAN+rVV10", "program": "our DFT code", "energy_above_hull_meV_per_atom": 0, "magnetic_order": "none"}, "run_times": {"this_property": ["Our DFT code, r²SCAN+rVV10 single point with Bader charges (18 atoms, 144 k-points): 15 s on 16 vCPUs (AMD EPYC)."]}}